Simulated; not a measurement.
{"formula": "Sr2TiO4", "space_group": "I4/mmm", "property": "relaxed structure and ground state", "method": {"name": "PBE", "program": "VASP 6.6.1", "in_general": "The crystal is relaxed with density functional theory in VASP, a plane-wave PAW code, using PBE, a GGA functional, with spin. DFT starts from a learned potential's guess (PET-MAD or PET-OMat) where that lies near the starting structure, and from the starting structure too where the guess goes far. A few collinear magnetic orders are tried wherever a moment survives, and the relaxation keeps the starting symmetry unless such an order lowers it. All this is at 0 K, for perfectly ordered crystals, without zero-point energy, spin–orbit coupling, a Hubbard U or long-range dispersion forces. VASP gives the energies, forces and stresses, and our own optimiser moves the atoms and the cell, with the stress corrected for the finite cutoff."}, "values": {"volume_Å3_per_atom": 13.88, "density_g_per_cm3": 4.91, "formation_energy_eV_per_atom": -3.049, "band_gap_eV": 1.99, "least_direct_gap_eV": 2.16, "magnetic_order": "none"}, "structure": {"cell": {"a": 3.919, "c": 12.656}, "sites": [["Sr", "4e", 0, 0, 0.3547], ["Ti", "2a", 0, 0, 0], ["O", "4c", 0, 0.5, 0], ["O", "4e", 0, 0, 0.1581]], "relaxed_in": "PBE", "starting_structure": "a measured one from the Crystallography Open Database", "before_relaxation": {"space_group": "I4/mmm", "cell": {"a": 3.884, "c": 12.6}, "sites": [["Sr", "4e", 0, 0, 0.355], ["Ti", "2a", 0, 0, 0], ["O", "4c", 0, 0.5, 0], ["O", "4e", 0, 0, 0.152]]}}, "measured": ["Measured at an unlisted temperature: a = 3.884 Å and c = 12.600 Å (Miwa et al., Journal of the European Ceramic Society, 2007; COD 1517788). The relaxed volume is 2.3% larger. In the measured cell, the relaxed fractional coordinates put every atom within 0.08 Å of its measured place."], "notes_on_the_results": {"notes": ["Relaxed Sr₂TiO₄: space group I4/mmm, 7 atoms in the primitive cell, 13.88 Å³ per atom, 4.91 g/cm³", "Neighbours: Sr has 9 O (1 at 2.49, 4 at 2.69 and 4 at 2.78 Å). Ti has 6 O (4 at 1.96 and 2 at 2.00 Å) [TiO₆ octahedron]. O1 has 2 Ti at 1.96 Å (180° apart) and 4 Sr at 2.69 Å. O2 has 1 Ti at 2.00 Å and 5 Sr (1 at 2.49 and 4 at 2.78 Å). The shortest Sr–Ti distance is 3.33 Å, Sr–Sr 3.68 Å and Ti–Ti 3.92 Å.", "Formation energy: −3.049 eV per atom, from fcc Sr (space group Fm-3m), hcp Ti (space group P6_3/mmc) and O₂ molecules.", "Magnetism: no moments survive from a start with parallel spins.", "Band gap (PBE): 1.99 eV, indirect, from the zone-boundary point k = (0.5, 0.5, 0) to Γ. The least direct gap is 2.16 eV, at Γ. Here k is in the reciprocal axes of the conventional cell."]}, "run_times": {"this_calculation": ["VASP, PBE single point, 2 runs (7 atoms): 25 s (75 k-points, spin-polarised, light settings) and 28 s (243 k-points) on 16 vCPUs.", "The learned potential PET-OMat, finite-difference Hessian to precondition DFT's relaxation (7 atoms): 12 s on 4 vCPUs (AMD EPYC).", "VASP, PBE relaxation (7 atoms, 75 k-points, 2 steps): 30 s on 16 vCPUs (Intel Xeon).", "VASP, PBE single point with band energies (7 atoms, 100 k-points, bands at 75 k-points): 43 s on 16 vCPUs (Intel Xeon).", "Together these used 34 vCPU-minutes."]}}